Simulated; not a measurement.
{"step": "Ni(CH3CH(CH3)NCHCHNC(CH3)CH3)* → Ni* + CH3CH(CH3)NCHCHNC(CH3)CH3*", "face": "NiAl(110)", "about": "Part of a network of reactions for the thermal atomic layer deposition of NiAl on itself. The slab was cut from the crystal at rev-vdW-DF2's lattice (a = 2.881 Å), and is 6.2 Å thick, with its lowest 50% of atoms held and Al and Ni outermost. In rev-vdW-DF2 it had the lowest surface energy of 8 endings of 5 low-index faces that aren't polar, each in its smallest cell, at chemical potentials midway between those of the film's equilibria with its two neighbouring solids. In rev-vdW-DF2's tests of this slab with Cl, CO and an adatom, a finer k-mesh than the energies' moved an energy of adsorption by up to 0.02 eV (1.2%), a wider cell (where the site was the same) by 0.01 eV (1.1%), and more held layers by 0.04 eV (2.9%), where the percentages are of those energies' mean size.", "method": "Plane-wave PAW DFT in our DFT code. rev-vdW-DF2 made the structures and vibrations, from starts that learned potentials proposed, and r²SCAN+rVV10, optB88-vdW and RPBE are single points on those structures. optB88-vdW is close kin to rev-vdW-DF2, so their agreement shows little, and RPBE has no dispersion, so it binds large fragments too weakly. A star marks what is adsorbed. Each fragment is alone in its cell on a clean face, where a film that grows is crowded and rough. Energies are electronic, with no zero-point energy unless they say so. The slab is Al56Ni56, with its lowest 56 atoms held, in a cell of 1.64 nm² by 25 Å, with a dipole correction. Its k-mesh is 2×2 shifted for structures and 3×3 for energies, which are extrapolated from a Gaussian smearing of 0.2 eV. Each energy had a search for lower electronic states. rev-vdW-DF2's also tested for a magnet, and the other methods have spin only where it found one. Wavenumbers are with the slab held still, so by the reduced mass the stretch of a bond to one of its atoms is too low, by up to about half where that atom is much the lighter. Reactants and products are each at their lowest found, and apart, from runs that aren't among those timed here. Atoms count as bonded within 1.22 times the sum of their covalent radii plus 0.1 Å, and hollows of different stacking aren't told apart.", "search": "The learned potential PET-MAD began 32 scans, and refined the lowest, which it also tried at 24 other places. Another learned potential climbed from 32 copies of the lowest tops. DFT tried 2 of the lowest paths, and a lower one may exist. Moves between sites and conformers are taken to be faster than the step. One calculator jumped between all these structures, which is the likely cause of any warning on its trajectory's energy.", "known_errors": ["Against 15 barriers of small molecules on Ru, Rh, Ir and NiAl, derived from measurements (three are those of functionals that match molecular beams, one of them RPBE), the mean absolute error was 0.41 eV (46% of the mean size) in rev-vdW-DF2, 0.50 (55%) in r²SCAN+rVV10, 0.35 (39%) in optB88-vdW and 0.16 (18%) in RPBE. On average rev-vdW-DF2 put the 7 from the gas 0.56 eV (77%) too low, the 5 splittings on the surface 0.29 eV (31%) too low and the 3 recombinations 0.28 eV (22%) too high. In rev-vdW-DF2, 29 differences between them of over 0.2 eV (0.87 on average) were 58% off, and 86% had the right sign. So rev-vdW-DF2 missed our pass mark (0.2 eV and 25%, with differences under 50% off and 85% right in sign). RPBE met it. Trends between faces are barely tested. No measured case had a halogen, a precursor or a large ligand, or was on Mo or a silicide.", "In all 26 whole reactions that were checked against tabulated enthalpies (of metal halides, carbonyls and RuO₄), all four methods put the way from the gaseous precursor to the film too far uphill, by a mean 1.6 to 1.9 eV a molecule (47% to 57% of the mean size). Their spread doesn't show this error, and how it's shared among the steps is unknown.", "A random 162 steps were searched again on PET-MAD alone, about three times as hard and from another seed. In rev-vdW-DF2 its top was over 0.1 eV lower (about 14% of a typical barrier) in 24, and that much higher in 11. Only 10 of the lower ones were converged saddles that lead to the products, and those were at most 0.5 eV lower.", "As a test of the program alone, VASP made r²SCAN+rVV10 single points on the same structures for 1099 steps of smaller fragments without spin. Its barriers differed from our DFT code's by a mean 0.004 eV (0.6% of their mean size), and by at most 0.03."], "top_above_the_reactants_eV": {"rev-vdW-DF2": 0.6, "r²SCAN+rVV10": 0.54, "optB88-vdW": 0.7, "RPBE": 1.08, "range": "0.54 eV, 74% of their mean size (0.16 eV without RPBE)"}, "reaction_energy_eV": {"rev-vdW-DF2": 0.26, "r²SCAN+rVV10": 0.23, "optB88-vdW": 0.36, "RPBE": 0.66, "range": "0.43 eV, 114% of their mean size (0.13 eV without RPBE)", "signs": "agree"}, "rates": {"about": "By transition-state theory, at kT/h over the highest in free energy of the top and the two sides, with no tunnelling, diffusion or count of equivalent paths. Where two fragments meet, a constant is per site, and is to be multiplied by both coverages. The adsorbate's atoms vibrate harmonically on a rigid slab, with imaginary modes and those under 50 cm⁻¹ raised to that, which understates the entropy of what is loosely bound.", "°C": [200, 300, 400], "forward": {"rev-vdW-DF2_zero_point_change_to_the_top_eV": -0.04, "rev-vdW-DF2_prefactor_over_the_top_at_300_°C_per_s": "3.5e+11", "log10_rate_constant_per_s": {"rev-vdW-DF2": [5.6, 6.6, 7.3], "r²SCAN+rVV10": [6.2, 7.1, 7.8], "optB88-vdW": [4.5, 5.7, 6.6], "RPBE": [0.4, 2.4, 3.7], "range": [5.8, 4.7, 4.1], "range_without_RPBE": [1.7, 1.4, 1.2]}}, "backward": {"rev-vdW-DF2_zero_point_change_to_the_top_eV": -0.03, "rev-vdW-DF2_prefactor_over_the_top_at_300_°C_per_s": "2.3e+12", "log10_rate_constant_per_s": {"rev-vdW-DF2": [9.1, 9.6, 10.1], "r²SCAN+rVV10": [9.3, 9.8, 10.2], "optB88-vdW": [9.0, 9.6, 10.0], "RPBE": [8.2, 8.9, 9.4], "range": [1.1, 0.9, 0.8], "range_without_RPBE": [0.3, 0.2, 0.2]}}}, "in_rev-vdW-DF2": {"apart": {"Ni(CH3CH(CH3)NCHCHNC(CH3)CH3)*": "Ni to 2 Al and 2 Ni; N to 1 Al", "Ni*": "Ni to 2 Al and 2 Ni", "CH3CH(CH3)NCHCHNC(CH3)CH3*": "N to 1 Al; C to 1 Ni; C to 1 Al and 1 Ni; N to 1 Al and 1 Ni"}, "along_the_path": {"before": {"eV_against_the_top_on_the_structures_mesh": -0.11, "parting_Ni1–C7_Å": 2.23, "bonded": "Ni to 2 Al and 2 Ni; N to 1 Al; C to 1 Ni (×2); N to 1 Al and 1 Ni"}, "top": {"eV_against_the_top_on_the_structures_mesh": 0.0, "parting_Ni1–C7_Å": 2.95, "bonded": "Ni to 2 Al and 2 Ni; N to 1 Al; C to 1 Ni (×2); N to 1 Al and 1 Ni"}, "after": {"eV_against_the_top_on_the_structures_mesh": -0.02, "parting_Ni1–C7_Å": 2.83, "bonded": "Ni to 2 Al and 2 Ni; N to 1 Al; C to 1 Ni (×2); N to 1 Al and 1 Ni"}}, "at_the_top": {"bonds_to_the_slab_Å": {"Ni1–Ni(s)": [2.29, 2.34], "Ni1–Al(s)": [2.32, 2.53], "N11–Al(s)": [2.08], "C12–Ni(s)": [1.99], "C14–Ni(s)": [2.06], "N16–Al(s)": [1.92], "N16–Ni(s)": [2.13]}, "own_bonds_Å": {"C2–C6": 1.5, "C6–C7": 1.49, "C6–N11": 1.31, "N11–C12": 1.43, "C12–C14": 1.44, "C14–N16": 1.43, "N16–C17": 1.5, "C17–C19": 1.52, "C17–C23": 1.53}, "bader_charge_e": -1.75, "bader_charges_e": {"Ni1": -0.64, "C2": 0.01, "C6": 0.6, "C7": 0.01, "N11": -1.31, "C12": 0.19, "C14": 0.2, "N16": -1.29, "C17": 0.32, "C19": 0.01, "C23": 0.02}, "work_function_eV": {"clean": 4.87, "with_it": 3.67}, "d_band_centre_of_the_bonded_atoms_when_clean_eV": -1.54, "largest_move_of_a_slab_atom_Å": 0.31, "wavenumbers_cm-1": "109i 45 74 87 94 105 109 135 143 174 182 196 201 223 229 236 255 262 312 381 421 425 447 491 506 553 615 689 795 810 840 865 890 899 919 924 944 969 1026 1035 1073 1107 1128 1154 1234 1235 1292 1295 1325 1341 1342 1344 1358 1361 1380 1384 1424 1426 1431 1437 1442 1449 1517 2732 2859 2901 2909 2913 2928 2932 2984 2995 2997 3004 3009 3011 3027 3048", "structure_Å": "Ni1 0.00 0.00 1.43; C2 -1.79 3.65 4.17; H3 -1.18 3.65 5.08; H4 -2.83 3.40 4.44; H5 -1.80 4.68 3.77; C6 -1.23 2.70 3.15; C7 0.16 2.22 3.37; H8 0.35 1.23 2.89; H9 0.38 2.14 4.44; H10 0.90 2.91 2.91; N11 -1.89 2.38 2.07; C12 -3.18 2.97 1.86; H13 -3.32 3.94 2.35; C14 -4.43 2.27 1.68; H15 -5.27 2.78 2.16; N16 -4.63 0.87 1.47; C17 -4.97 0.09 2.70; H18 -5.16 -0.94 2.33; C19 -6.24 0.58 3.39; H20 -6.11 1.58 3.83; H21 -6.50 -0.11 4.21; H22 -7.08 0.61 2.68; C23 -3.78 0.03 3.65; H24 -2.88 -0.35 3.14; H25 -4.01 -0.65 4.49; H26 -3.56 1.02 4.07; Al(s) -1.22 1.83 0.17; Al(s) 1.10 -1.43 -0.02; Ni(s) -1.42 -0.73 -0.21; Ni(s) 1.22 1.19 -0.18; Ni(s) -3.64 3.02 -0.08; Al(s) -3.63 0.09 0.02; Ni(s) -6.04 0.98 -0.12"}}, "notes": ["Whatever has over nine atoms other than H is in a wider cell than the rest. Each energy is taken against its own cell's clean slab."], "run_times": ["a search for a fragment's poses with the learned potential PET-MAD (138 atoms): 1,688 s on 16 vCPUs (AMD EPYC).", "a search for a step's saddles with the learned potential PET-MAD (138 atoms): 4,091 s on 16 vCPUs (AMD EPYC).", "rev-vdW-DF2 search for a saddle and its ends in our DFT code, with the learned potential PET-MAD choosing the steps (138 atoms): 2,604 s on 16 vCPUs (AMD EPYC).", "rev-vdW-DF2 relaxation of a slab in our DFT code (112 atoms): 39 s on 16 vCPUs (AMD EPYC).", "rev-vdW-DF2 single point on a slab in our DFT code, with a search for lower electronic states, 3 runs (112 to 138 atoms): 30 to 577 s each on 16 vCPUs (AMD EPYC).", "r²SCAN+rVV10 single point on a slab in our DFT code, with a search for lower electronic states, 2 runs (112 to 138 atoms): 181 to 470 s each on 16 vCPUs (AMD EPYC).", "optB88-vdW single point on a slab in our DFT code, with a search for lower electronic states, 2 runs (112 to 138 atoms): 49 to 97 s each on 16 vCPUs (AMD EPYC).", "RPBE single point on a slab in our DFT code, with a search for lower electronic states, 2 runs (112 to 138 atoms): 39 to 76 s each on 16 vCPUs (AMD EPYC).", "searches for saddles and their ends with a learned potential, and not DFT (138 atoms): 26 s on one shared H100.", "rev-vdW-DF2 force constants of an adsorbate by finite differences in our DFT code, 5 runs (138 atoms): 1,203 to 1,569 s each on 16 vCPUs (AMD EPYC)."]}